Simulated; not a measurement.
{"formula": "K3O(NO2)", "space_group": "I4cm", "property": "infrared spectrum", "method": {"name": "r²SCAN, from the harmonic vibrations at Γ and the Born charges", "program": "dft", "known_error": "In our tests of r²SCAN on 200 measured infrared and Raman lines of 41 crystals, half of the frequencies were within 1.6% and nine in ten within 7%, soft ones worst, but no intensity was compared with a measurement."}, "notes": ["By symmetry, the optical modes are 2B1 + 5B2, seen in Raman spectra alone; 6A1 + 11E, seen in both Raman and infrared spectra; and 4A2, seen in neither.", "Only a few kinds of bond are examined in naming a mode's motion, so it may also stretch others.", "The lines are at their harmonic, transverse frequencies. Stability away from Γ wasn't calculated. Intensities are areas, averaged over directions and for a mole of the formula as it's written. A relative one has the largest as 100, and is null where symmetry forbids the line. Brackets give the direction of the field that is absorbed. Only the main shares of the kinetic energy are given."], "caution": "The crystal's structure or ground state is in some doubt; see the notes after the results.", "structure": {"cell": {"a": 7.157, "c": 10.37}, "sites": [["K", "4a", 0, 0, 0], ["K", "8c", 0.1868, 0.6868, 0.2603], ["N", "4b", 0.5, 0, 0.0314], ["O", "4a", 0, 0, 0.2462], ["O", "8c", 0.1054, 0.6054, 0.9657]], "relaxed_in": "r²SCAN", "starting_structure": "a measured one from the Crystallography Open Database"}, "values": {"infrared_active_lines": 17, "strongest_line_cm-1": 1230, "its_intensity_km_per_mol": 1089, "total_intensity_km_per_mol": 2589, "highest_polar_longitudinal_frequency_cm-1": 1255, "lines": [{"frequency_cm-1": 50, "symmetry": "E (⊥ c)", "relative_intensity": 0, "raman_active": true, "kinetic_energy": "K 92%"}, {"frequency_cm-1": 79, "symmetry": "E (⊥ c)", "relative_intensity": 0, "raman_active": true, "kinetic_energy": "K 83%"}, {"frequency_cm-1": 81, "symmetry": "B2", "relative_intensity": null, "raman_active": true, "kinetic_energy": "K 99%"}, {"frequency_cm-1": 86, "symmetry": "E (⊥ c)", "relative_intensity": 0, "raman_active": true, "kinetic_energy": "O 50%, N 30%, K 21%", "motion": "shifts NO₂ groups"}, {"frequency_cm-1": 89, "symmetry": "A1 (∥ c)", "relative_intensity": 0, "raman_active": true, "kinetic_energy": "K 100%"}, {"frequency_cm-1": 102, "symmetry": "B2", "relative_intensity": null, "raman_active": true, "kinetic_energy": "O 70%, N 29%", "motion": "shifts NO₂ groups"}, {"frequency_cm-1": 104, "symmetry": "E (⊥ c)", "relative_intensity": 1, "raman_active": true, "kinetic_energy": "O 90%", "motion": "turns NO₂ groups"}, {"frequency_cm-1": 108, "symmetry": "A1 (∥ c)", "relative_intensity": 5, "raman_active": true, "kinetic_energy": "O 53%, K 26%, N 21%", "motion": "shifts NO₂ groups"}, {"frequency_cm-1": 115, "symmetry": "E (⊥ c)", "relative_intensity": 9, "raman_active": true, "kinetic_energy": "K 39%, N 33%, O 28%", "motion": "shifts NO₂ groups"}, {"frequency_cm-1": 125, "symmetry": "E (⊥ c)", "relative_intensity": 0, "raman_active": true, "kinetic_energy": "K 88%"}, {"frequency_cm-1": 129, "symmetry": "A2", "relative_intensity": null, "raman_active": false, "kinetic_energy": "O 80%, K 20%", "motion": "turns NO₂ groups"}, {"frequency_cm-1": 132, "symmetry": "B1", "relative_intensity": null, "raman_active": true, "kinetic_energy": "O 96%", "motion": "turns NO₂ groups"}, {"frequency_cm-1": 138, "symmetry": "B2", "relative_intensity": null, "raman_active": true, "kinetic_energy": "K 100%"}, {"frequency_cm-1": 140, "symmetry": "E (⊥ c)", "relative_intensity": 10, "raman_active": true, "kinetic_energy": "K 68%, O 29%"}, {"frequency_cm-1": 141, "symmetry": "B1", "relative_intensity": null, "raman_active": true, "kinetic_energy": "K 96%"}, {"frequency_cm-1": 143, "symmetry": "A1 (∥ c)", "relative_intensity": 6, "raman_active": true, "kinetic_energy": "K 79%, O 20%"}, {"frequency_cm-1": 150, "symmetry": "A2", "relative_intensity": null, "raman_active": false, "kinetic_energy": "K 80%, O 20%"}, {"frequency_cm-1": 211, "symmetry": "E (⊥ c)", "relative_intensity": 21, "raman_active": true, "kinetic_energy": "O 55%, N 40%", "motion": "turns NO₂ groups"}, {"frequency_cm-1": 211, "symmetry": "A2", "relative_intensity": null, "raman_active": false, "kinetic_energy": "K 100%"}, {"frequency_cm-1": 242, "symmetry": "E (⊥ c)", "relative_intensity": 50, "raman_active": true, "kinetic_energy": "O 69%, K 30%"}, {"frequency_cm-1": 269, "symmetry": "A1 (∥ c)", "relative_intensity": 31, "raman_active": true, "kinetic_energy": "O 71%, K 29%"}, {"frequency_cm-1": 298, "symmetry": "E (⊥ c)", "relative_intensity": 1, "raman_active": true, "kinetic_energy": "O 94%"}, {"frequency_cm-1": 316, "symmetry": "A2", "relative_intensity": null, "raman_active": false, "kinetic_energy": "O 99%"}, {"frequency_cm-1": 804, "symmetry": "A1 (∥ c)", "relative_intensity": 3, "raman_active": true, "kinetic_energy": "O 83%, N 17%", "motion": "bends NO₂ groups"}, {"frequency_cm-1": 804, "symmetry": "B2", "relative_intensity": null, "raman_active": true, "kinetic_energy": "O 84%, N 16%", "motion": "bends NO₂ groups"}, {"frequency_cm-1": 1221, "symmetry": "B2", "relative_intensity": null, "raman_active": true, "kinetic_energy": "N 55%, O 45%", "motion": "stretches N–O symmetrically"}, {"frequency_cm-1": 1230, "symmetry": "E (⊥ c)", "relative_intensity": 100, "raman_active": true, "kinetic_energy": "N 62%, O 38%", "motion": "stretches N–O antisymmetrically"}, {"frequency_cm-1": 1255, "symmetry": "A1 (∥ c)", "relative_intensity": 0, "raman_active": true, "kinetic_energy": "N 54%, O 46%", "motion": "stretches N–O symmetrically"}]}, "ground_state": {"method": "r²SCAN", "program": "dft", "energy_above_hull_meV_per_atom": 22, "magnetic_order": "none"}, "notes_on_the_results": {"notes": ["The Born charges, as means over directions and each element's atoms, are 1.13 for K, 1.03 for N and −1.47 for O. A line's dipole needn't follow from the mean Born charges, since their principal values run from −0.23 to 3.04 for N and from −2.39 to −0.43 for O.", "The remaining notes are on the crystal's structure and ground state.", "In r²SCAN, a gap as narrow as this crystal's is often half the real one, or less."]}, "run_times": {"this_property": ["r²SCAN DFPT Γ-point phonons, permittivity and Born charges with their ground state (14 atoms, 144 k-points, further k-points of its own for the field's response): 1.8 min on 16 vCPUs (Intel Xeon)."]}}